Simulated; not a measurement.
{"formula": "BaNd2ZnO5", "space_group": "I4/mcm", "property": "dielectric response", "method": {"name": "r²SCAN perturbation theory, at 0 K", "program": "our DFT code", "known_error": "In our tests against measurements, in r²SCAN, electronic permittivities of main-group and closed-shell compounds were typically 4% too high (65 crystals), and static ones from 20 to 40 were 16% off (20, mostly measured at room temperature); in oxides with 4f in the core, three electronic ones were within 7% and four static ones under 30 were 1 to 22% off."}, "notes": ["The indices and the reflectance, at normal incidence, hold well below the gap and above the vibrations, and the polarisability is by Clausius and Mossotti's relation. A single permittivity is a mean over directions, and the single index and the reflectance follow from the mean electronic permittivity. The principal indices are listed lowest first, and the birefringence is their spread.", "Tensors have x along a and y in the plane of a and b, and a Born tensor is that of the atom at its site's listed position, with a row for each direction of the field. An element's sites are numbered in the structure's order.", "The listed frequencies are harmonic, at Γ and transverse, with each degenerate set given once. Stability away from Γ wasn't calculated.", "The remaining notes are on the crystal's structure and ground state.", "Nd is calculated as trivalent, with its 4f electrons held in the core, so their moment and levels are left out. Its PAW file is pslibrary's, regenerated with an added f projector that was set by agreement with VASP.", "The gap in r²SCAN is usually too narrow, but the 4f levels that are left out, above all Pr's and Tb's, can really lie inside a wide gap, and make the real one narrower still."], "caution": "Some of these results are doubtful; see the notes after them.", "structure": {"cell": {"a": 6.771, "c": 11.561}, "sites": [["Ba", "4a", 0, 0, 0.25], ["Nd", "8h", 0.1726, 0.6726, 0], ["Zn", "4b", 0, 0.5, 0.25], ["O", "4c", 0, 0, 0], ["O", "16l", 0.1442, 0.6442, 0.3687]], "relaxed_in": "r²SCAN", "starting_structure": "a measured one from the Crystallography Open Database"}, "values": {"static_permittivity": 24.3, "electronic_permittivity": 4.44, "ionic_permittivity": 19.8, "refractive_index": 2.11, "principal_refractive_indices": [2.094, 2.115, 2.115], "birefringence": 0.021, "reflectance_below_the_gap": 0.127, "electronic_polarisability_Å3_per_formula_unit": 16.9, "static_permittivity_tensor": [[25.0, 0, 0], [0, 25.0, 0], [0, 0, 22.7]], "electronic_permittivity_tensor": [[4.47, 0, 0], [0, 4.47, 0], [0, 0, 4.38]], "born_charges_e": [{"site": "Ba", "mean": 2.71, "tensor": [[2.53, 0, 0], [0, 2.53, 0], [0, 0, 3.06]]}, {"site": "Nd", "mean": 3.98, "tensor": [[4.21, 0.23, 0], [0.23, 4.21, 0], [0, 0, 3.51]]}, {"site": "Zn", "mean": 2.0, "tensor": [[1.69, 0, 0], [0, 1.69, 0], [0, 0, 2.61]]}, {"site": "O1", "mean": -2.64, "tensor": [[-2.95, 0.18, 0], [-0.18, -2.95, 0], [0, 0, -2.02]]}, {"site": "O2", "mean": -2.5, "tensor": [[-2.42, -0.21, -0.29], [-0.21, -2.42, -0.29], [-0.24, -0.24, -2.67]]}], "infrared_active_frequencies_cm-1": [100, 108, 147, 181, 204, 208, 223, 264, 293, 325, 405, 576, 577], "permittivity_that_each_adds": [0.46, 2.68, 1.57, 6.36, 2.8, 1.69, 1.71, 1.47, 0.01, 0.52, 0.02, 0.27, 0.25], "other_optical_frequencies_cm-1": [76, 82, 86, 100, 120, 152, 156, 165, 169, 178, 183, 215, 244, 257, 263, 267, 282, 362, 370, 395, 500, 615, 628, 649], "highest_polar_longitudinal_frequency_cm-1": 657}, "measured": ["Measured: static permittivity 22.6 (ceramic, microwave frequency).", "Measured: static permittivity 22.6 (ceramic, at 8.9 GHz)."], "ground_state": {"method": "r²SCAN", "program": "our DFT code", "energy_above_hull_meV_per_atom": 0, "magnetic_order_without_4f_moments": "none"}, "notes_on_the_results": {"notes": ["The k-mesh may be coarse for the vibrations. It wasn't refined further, since a small error in their forces would change the static permittivity by under 4%.", "Of the 19.8 that the ions add to the mean permittivity, 6.36 comes from the vibration at 181 cm⁻¹ (kinetic energy 46% Nd and 44% O), 2.80 from that at 204 cm⁻¹ (49% O, 36% Zn and 13% Nd) and 2.68 from that at 108 cm⁻¹ (71% Ba and 13% O). The lowest vibration that adds 0.1 or more is at 100 cm⁻¹ (69% Ba and 28% Nd), and adds 0.46. The polar vibrations' mean frequency, weighted by what each adds and taken over inverse squares, is 167 cm⁻¹.", "The lowest optical vibration's kinetic energy is 77% Ba and 21% Nd, and the highest one's 100% O.", "The structure's symmetry forbids piezoelectricity."]}, "run_times": {"this_property": ["Our DFT code, r²SCAN DFPT Γ-point phonons, permittivity and Born charges with their ground state (18 atoms, 32 k-points, 64-point k-mesh for the field's response in a reduced basis): 5.0 min on 16 vCPUs (Intel Xeon)."]}}